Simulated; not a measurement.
{"series": "a molecule that takes the H off one passivated site (at H119, a dangling bond on Si, backed by three Si (a centre of the Pb family)) in a stack of Si₄O₅N₂ on Si(001), by the molecule", "what_changes": "the molecule", "about": "These values are gathered from the members' own records, and the series may have further members that aren't given here. A pair of members is compared in the methods that have both. The methods disagree on it if two put it in opposite orders, each by more than any stated margin, and it's otherwise too close to tell if one is within that margin. Signs are counted likewise. A percentage is null where the mean size is within the margin. Agreement between methods doesn't show that they're right.", "quantities": [{"quantity": "the barrier from the start, in eV", "methods_and_checks": [{"for": ["HF"], "about": "Plane-wave PAW DFT, with waves that fade out about a cutoff of 510 eV and end at 561, the one k-point (¼, ¼, ¼) and 0.01 eV of Gaussian smearing. A learned potential proposed each route, and r²SCAN and HSE06 each relaxed its ends and its elastic band, unless a member's note says otherwise. The other hybrids are single points on HSE06's path, and the other functionals on r²SCAN's. Each member has its own lowest route, so the partner atoms can differ, as well as what the series changes. A route has a start and an end. Each is this route's own local minimum, with the reactants or the products side by side, and their lowest form can lie well under it. A site alone was relaxed once from the clean stack's structure, with no search for lower forms. Against 10 measured activation energies of H₂'s reaction with dangling bonds and of the H's loss, with zero-point terms, HSE06 was 0.35 eV off on average (16% of their size). That missed our marks, but beat predicting no change between like cases. The others' mean misses were: HISS 0.36 eV (17%), r²SCAN 0.39 eV (18%). At the Si and Ge of a channel, its barriers counted from H₂ in the gas were on average 0.33 eV too low (21%), and its energies to free an H atom 0.48 eV too high (18%). Some of the measured barriers count from H₂ dissolved in the oxide, which could move that first error by 0.1 eV (6%) either way. Those are all in Si, SiGe, SiC or SiO₂, and no other material's, passivant's or step's energy was checked."}, {"for": ["H₂"], "about": "Plane-wave PAW DFT, with waves that fade out about a cutoff of 510 eV and end at 561, the one k-point (¼, ¼, ¼) and 0.01 eV of Gaussian smearing. A learned potential proposed each route, and r²SCAN and HSE06 each relaxed its ends and its elastic band, unless a member's note says otherwise. The other hybrids are single points on HSE06's path, and the other functionals on r²SCAN's. Each member has its own lowest route, so the partner atoms can differ, as well as what the series changes. A route has a start and an end. Each is this route's own local minimum, with the reactants or the products side by side, and their lowest form can lie well under it. Against 10 measured activation energies of H₂'s reaction with dangling bonds and of the H's loss, with zero-point terms, HSE06 was 0.35 eV off on average (16% of their size). That missed our marks, but beat predicting no change between like cases. The others' mean misses were: HISS 0.36 eV (17%), r²SCAN 0.39 eV (18%). At the Si and Ge of a channel, its barriers counted from H₂ in the gas were on average 0.33 eV too low (21%), and its energies to free an H atom 0.48 eV too high (18%). Some of the measured barriers count from H₂ dissolved in the oxide, which could move that first error by 0.1 eV (6%) either way. Those are all in Si, SiGe, SiC or SiO₂, and no other material's, passivant's or step's energy was checked."}], "members": [{"member": "HF", "note": "In r²SCAN another route's start, with the reactants placed otherwise, lies 0.22 eV under this one's, so the barrier from there is that much higher.", "HSE06": 1.38, "HISS": 1.52, "r²SCAN": 1.32, "r²SCAN+rVV10": 1.31, "RPBE": 1.08}, {"member": "H₂", "HSE06": 2.02, "HISS": 2.23, "r²SCAN": 2.04, "r²SCAN+rVV10": 2.03, "RPBE": 1.84}], "agreement": {"margin": 0.05, "all methods": {"on_each_member's_sign": {"agree": 2, "disagree": 0}, "on_each_pair's_order": {"agree": 1, "disagree": 0}}, "HISS against HSE06": {"on_each_member's_sign": {"agree": 2, "disagree": 0}, "on_each_pair's_order": {"agree": 1, "disagree": 0}, "mean_difference": 0.175, "mean_absolute_difference_as_percent_of_the_mean_size": 10.3, "mean_absolute_difference_in_changes_between_members_as_percent_of_their_mean_size": 10.9}, "r²SCAN against HSE06": {"on_each_member's_sign": {"agree": 2, "disagree": 0}, "on_each_pair's_order": {"agree": 1, "disagree": 0}, "mean_difference": -0.02, "mean_absolute_difference_as_percent_of_the_mean_size": 2.4, "mean_absolute_difference_in_changes_between_members_as_percent_of_their_mean_size": 12.5}, "r²SCAN+rVV10 against HSE06": {"on_each_member's_sign": {"agree": 2, "disagree": 0}, "on_each_pair's_order": {"agree": 1, "disagree": 0}, "mean_difference": -0.03, "mean_absolute_difference_as_percent_of_the_mean_size": 2.4, "mean_absolute_difference_in_changes_between_members_as_percent_of_their_mean_size": 12.5}, "RPBE against HSE06": {"on_each_member's_sign": {"agree": 2, "disagree": 0}, "on_each_pair's_order": {"agree": 1, "disagree": 0}, "mean_difference": -0.24, "mean_absolute_difference_as_percent_of_the_mean_size": 14.1, "mean_absolute_difference_in_changes_between_members_as_percent_of_their_mean_size": 18.7}}}, {"quantity": "the reverse barrier, in eV", "methods_and_checks": [{"for": ["HF"], "about": "Plane-wave PAW DFT, with waves that fade out about a cutoff of 510 eV and end at 561, the one k-point (¼, ¼, ¼) and 0.01 eV of Gaussian smearing. A learned potential proposed each route, and r²SCAN and HSE06 each relaxed its ends and its elastic band, unless a member's note says otherwise. The other hybrids are single points on HSE06's path, and the other functionals on r²SCAN's. Each member has its own lowest route, so the partner atoms can differ, as well as what the series changes. A route has a start and an end. Each is this route's own local minimum, with the reactants or the products side by side, and their lowest form can lie well under it. A site alone was relaxed once from the clean stack's structure, with no search for lower forms. Against 10 measured activation energies of H₂'s reaction with dangling bonds and of the H's loss, with zero-point terms, HSE06 was 0.35 eV off on average (16% of their size). That missed our marks, but beat predicting no change between like cases. The others' mean misses were: HISS 0.36 eV (17%), r²SCAN 0.39 eV (18%). At the Si and Ge of a channel, its barriers counted from H₂ in the gas were on average 0.33 eV too low (21%), and its energies to free an H atom 0.48 eV too high (18%). Some of the measured barriers count from H₂ dissolved in the oxide, which could move that first error by 0.1 eV (6%) either way. Those are all in Si, SiGe, SiC or SiO₂, and no other material's, passivant's or step's energy was checked."}, {"for": ["H₂"], "about": "Plane-wave PAW DFT, with waves that fade out about a cutoff of 510 eV and end at 561, the one k-point (¼, ¼, ¼) and 0.01 eV of Gaussian smearing. A learned potential proposed each route, and r²SCAN and HSE06 each relaxed its ends and its elastic band, unless a member's note says otherwise. The other hybrids are single points on HSE06's path, and the other functionals on r²SCAN's. Each member has its own lowest route, so the partner atoms can differ, as well as what the series changes. A route has a start and an end. Each is this route's own local minimum, with the reactants or the products side by side, and their lowest form can lie well under it. Against 10 measured activation energies of H₂'s reaction with dangling bonds and of the H's loss, with zero-point terms, HSE06 was 0.35 eV off on average (16% of their size). That missed our marks, but beat predicting no change between like cases. The others' mean misses were: HISS 0.36 eV (17%), r²SCAN 0.39 eV (18%). At the Si and Ge of a channel, its barriers counted from H₂ in the gas were on average 0.33 eV too low (21%), and its energies to free an H atom 0.48 eV too high (18%). Some of the measured barriers count from H₂ dissolved in the oxide, which could move that first error by 0.1 eV (6%) either way. Those are all in Si, SiGe, SiC or SiO₂, and no other material's, passivant's or step's energy was checked."}], "members": [{"member": "HF", "note": "In r²SCAN another route's start, with the reactants placed otherwise, lies 0.22 eV under this one's, so the barrier from there is that much higher.", "HSE06": 1.96, "HISS": 2.12, "r²SCAN": 1.96, "r²SCAN+rVV10": 1.94, "RPBE": 1.79}, {"member": "H₂", "HSE06": 1.93, "HISS": 2.1, "r²SCAN": 1.94, "r²SCAN+rVV10": 1.93, "RPBE": 1.82}], "agreement": {"margin": 0.05, "all methods": {"on_each_member's_sign": {"agree": 2, "disagree": 0}, "on_each_pair's_order": {"agree": 0, "disagree": 0, "too_close_to_tell": 1}}, "HISS against HSE06": {"on_each_member's_sign": {"agree": 2, "disagree": 0}, "on_each_pair's_order": {"agree": 0, "disagree": 0, "too_close_to_tell": 1}, "mean_difference": 0.165, "mean_absolute_difference_as_percent_of_the_mean_size": 8.5, "mean_absolute_difference_in_changes_between_members_as_percent_of_their_mean_size": null}, "r²SCAN against HSE06": {"on_each_member's_sign": {"agree": 2, "disagree": 0}, "on_each_pair's_order": {"agree": 0, "disagree": 0, "too_close_to_tell": 1}, "mean_difference": 0.005, "mean_absolute_difference_as_percent_of_the_mean_size": 0.3, "mean_absolute_difference_in_changes_between_members_as_percent_of_their_mean_size": null}, "r²SCAN+rVV10 against HSE06": {"on_each_member's_sign": {"agree": 2, "disagree": 0}, "on_each_pair's_order": {"agree": 0, "disagree": 0, "too_close_to_tell": 1}, "mean_difference": -0.01, "mean_absolute_difference_as_percent_of_the_mean_size": 0.5, "mean_absolute_difference_in_changes_between_members_as_percent_of_their_mean_size": null}, "RPBE against HSE06": {"on_each_member's_sign": {"agree": 2, "disagree": 0}, "on_each_pair's_order": {"agree": 0, "disagree": 0, "too_close_to_tell": 1}, "mean_difference": -0.14, "mean_absolute_difference_as_percent_of_the_mean_size": 7.2, "mean_absolute_difference_in_changes_between_members_as_percent_of_their_mean_size": null}}}, {"quantity": "the reaction energy, in eV", "methods_and_checks": [{"for": ["HF"], "about": "Plane-wave PAW DFT, with waves that fade out about a cutoff of 510 eV and end at 561, the one k-point (¼, ¼, ¼) and 0.01 eV of Gaussian smearing. A learned potential proposed each route, and r²SCAN and HSE06 each relaxed its ends and its elastic band, unless a member's note says otherwise. The other hybrids are single points on HSE06's path, and the other functionals on r²SCAN's. Each member has its own lowest route, so the partner atoms can differ, as well as what the series changes. A route has a start and an end. Each is this route's own local minimum, with the reactants or the products side by side, and their lowest form can lie well under it. A site alone was relaxed once from the clean stack's structure, with no search for lower forms. Against 10 measured activation energies of H₂'s reaction with dangling bonds and of the H's loss, with zero-point terms, HSE06 was 0.35 eV off on average (16% of their size). That missed our marks, but beat predicting no change between like cases. The others' mean misses were: HISS 0.36 eV (17%), r²SCAN 0.39 eV (18%). At the Si and Ge of a channel, its barriers counted from H₂ in the gas were on average 0.33 eV too low (21%), and its energies to free an H atom 0.48 eV too high (18%). Some of the measured barriers count from H₂ dissolved in the oxide, which could move that first error by 0.1 eV (6%) either way. Those are all in Si, SiGe, SiC or SiO₂, and no other material's, passivant's or step's energy was checked."}, {"for": ["H₂"], "about": "Plane-wave PAW DFT, with waves that fade out about a cutoff of 510 eV and end at 561, the one k-point (¼, ¼, ¼) and 0.01 eV of Gaussian smearing. A learned potential proposed each route, and r²SCAN and HSE06 each relaxed its ends and its elastic band, unless a member's note says otherwise. The other hybrids are single points on HSE06's path, and the other functionals on r²SCAN's. Each member has its own lowest route, so the partner atoms can differ, as well as what the series changes. A route has a start and an end. Each is this route's own local minimum, with the reactants or the products side by side, and their lowest form can lie well under it. Against 10 measured activation energies of H₂'s reaction with dangling bonds and of the H's loss, with zero-point terms, HSE06 was 0.35 eV off on average (16% of their size). That missed our marks, but beat predicting no change between like cases. The others' mean misses were: HISS 0.36 eV (17%), r²SCAN 0.39 eV (18%). At the Si and Ge of a channel, its barriers counted from H₂ in the gas were on average 0.33 eV too low (21%), and its energies to free an H atom 0.48 eV too high (18%). Some of the measured barriers count from H₂ dissolved in the oxide, which could move that first error by 0.1 eV (6%) either way. Those are all in Si, SiGe, SiC or SiO₂, and no other material's, passivant's or step's energy was checked."}], "members": [{"member": "HF", "note": "In r²SCAN another route's start, with the reactants placed otherwise, lies 0.22 eV under this one's, so the barrier from there is that much higher.", "HSE06": -0.58, "HISS": -0.6, "r²SCAN": -0.64, "r²SCAN+rVV10": -0.63, "RPBE": -0.71}, {"member": "H₂", "HSE06": 0.09, "HISS": 0.13, "r²SCAN": 0.11, "r²SCAN+rVV10": 0.1, "RPBE": 0.02}], "agreement": {"margin": 0.05, "all methods": {"on_each_member's_sign": {"agree": 1, "disagree": 0, "too_close_to_tell": 1}, "on_each_pair's_order": {"agree": 1, "disagree": 0}}, "HISS against HSE06": {"on_each_member's_sign": {"agree": 2, "disagree": 0}, "on_each_pair's_order": {"agree": 1, "disagree": 0}, "mean_difference": 0.01, "mean_absolute_difference_as_percent_of_the_mean_size": 9.0, "mean_absolute_difference_in_changes_between_members_as_percent_of_their_mean_size": 9.0}, "r²SCAN against HSE06": {"on_each_member's_sign": {"agree": 2, "disagree": 0}, "on_each_pair's_order": {"agree": 1, "disagree": 0}, "mean_difference": -0.02, "mean_absolute_difference_as_percent_of_the_mean_size": 11.9, "mean_absolute_difference_in_changes_between_members_as_percent_of_their_mean_size": 11.9}, "r²SCAN+rVV10 against HSE06": {"on_each_member's_sign": {"agree": 2, "disagree": 0}, "on_each_pair's_order": {"agree": 1, "disagree": 0}, "mean_difference": -0.02, "mean_absolute_difference_as_percent_of_the_mean_size": 9.0, "mean_absolute_difference_in_changes_between_members_as_percent_of_their_mean_size": 9.0}, "RPBE against HSE06": {"on_each_member's_sign": {"agree": 1, "disagree": 0, "too_close_to_tell": 1}, "on_each_pair's_order": {"agree": 1, "disagree": 0}, "mean_difference": -0.1, "mean_absolute_difference_as_percent_of_the_mean_size": 29.9, "mean_absolute_difference_in_changes_between_members_as_percent_of_their_mean_size": 9.0}}}, {"quantity": "the top's height over the separated reactants, with the site neutral, any molecule in the gas and any carrier at the band edge of Si, in eV", "methods_and_checks": [{"for": ["HF"], "about": "Plane-wave PAW DFT, with waves that fade out about a cutoff of 510 eV and end at 561, the one k-point (¼, ¼, ¼) and 0.01 eV of Gaussian smearing. A learned potential proposed each route, and r²SCAN and HSE06 each relaxed its ends and its elastic band, unless a member's note says otherwise. The other hybrids are single points on HSE06's path, and the other functionals on r²SCAN's. Each member has its own lowest route, so the partner atoms can differ, as well as what the series changes. A route has a start and an end. Each is this route's own local minimum, with the reactants or the products side by side, and their lowest form can lie well under it. A site alone was relaxed once from the clean stack's structure, with no search for lower forms. Against 10 measured activation energies of H₂'s reaction with dangling bonds and of the H's loss, with zero-point terms, HSE06 was 0.35 eV off on average (16% of their size). That missed our marks, but beat predicting no change between like cases. The others' mean misses were: HISS 0.36 eV (17%), r²SCAN 0.39 eV (18%). At the Si and Ge of a channel, its barriers counted from H₂ in the gas were on average 0.33 eV too low (21%), and its energies to free an H atom 0.48 eV too high (18%). Some of the measured barriers count from H₂ dissolved in the oxide, which could move that first error by 0.1 eV (6%) either way. Those are all in Si, SiGe, SiC or SiO₂, and no other material's, passivant's or step's energy was checked."}, {"for": ["H₂"], "about": "Plane-wave PAW DFT, with waves that fade out about a cutoff of 510 eV and end at 561, the one k-point (¼, ¼, ¼) and 0.01 eV of Gaussian smearing. A learned potential proposed each route, and r²SCAN and HSE06 each relaxed its ends and its elastic band, unless a member's note says otherwise. The other hybrids are single points on HSE06's path, and the other functionals on r²SCAN's. Each member has its own lowest route, so the partner atoms can differ, as well as what the series changes. A route has a start and an end. Each is this route's own local minimum, with the reactants or the products side by side, and their lowest form can lie well under it. Against 10 measured activation energies of H₂'s reaction with dangling bonds and of the H's loss, with zero-point terms, HSE06 was 0.35 eV off on average (16% of their size). That missed our marks, but beat predicting no change between like cases. The others' mean misses were: HISS 0.36 eV (17%), r²SCAN 0.39 eV (18%). At the Si and Ge of a channel, its barriers counted from H₂ in the gas were on average 0.33 eV too low (21%), and its energies to free an H atom 0.48 eV too high (18%). Some of the measured barriers count from H₂ dissolved in the oxide, which could move that first error by 0.1 eV (6%) either way. Those are all in Si, SiGe, SiC or SiO₂, and no other material's, passivant's or step's energy was checked."}], "members": [{"member": "HF", "note": "In r²SCAN another route's start, with the reactants placed otherwise, lies 0.22 eV under this one's, so the barrier from there is that much higher.", "HSE06": 2.13, "HISS": 2.21, "r²SCAN": 1.83, "r²SCAN+rVV10": 1.65, "RPBE": 2.32}, {"member": "H₂", "HSE06": 2.57, "HISS": 2.71, "r²SCAN": 2.54, "r²SCAN+rVV10": 2.42, "RPBE": 2.74}], "agreement": {"margin": 0.05, "all methods": {"on_each_member's_sign": {"agree": 2, "disagree": 0}, "on_each_pair's_order": {"agree": 1, "disagree": 0}}, "HISS against HSE06": {"on_each_member's_sign": {"agree": 2, "disagree": 0}, "on_each_pair's_order": {"agree": 1, "disagree": 0}, "mean_difference": 0.11, "mean_absolute_difference_as_percent_of_the_mean_size": 4.7, "mean_absolute_difference_in_changes_between_members_as_percent_of_their_mean_size": 13.6}, "r²SCAN against HSE06": {"on_each_member's_sign": {"agree": 2, "disagree": 0}, "on_each_pair's_order": {"agree": 1, "disagree": 0}, "mean_difference": -0.165, "mean_absolute_difference_as_percent_of_the_mean_size": 7.0, "mean_absolute_difference_in_changes_between_members_as_percent_of_their_mean_size": 61.4}, "r²SCAN+rVV10 against HSE06": {"on_each_member's_sign": {"agree": 2, "disagree": 0}, "on_each_pair's_order": {"agree": 1, "disagree": 0}, "mean_difference": -0.315, "mean_absolute_difference_as_percent_of_the_mean_size": 13.4, "mean_absolute_difference_in_changes_between_members_as_percent_of_their_mean_size": 75.0}, "RPBE against HSE06": {"on_each_member's_sign": {"agree": 2, "disagree": 0}, "on_each_pair's_order": {"agree": 1, "disagree": 0}, "mean_difference": 0.18, "mean_absolute_difference_as_percent_of_the_mean_size": 7.7, "mean_absolute_difference_in_changes_between_members_as_percent_of_their_mean_size": 4.5}}}]}